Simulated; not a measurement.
{"kind": "the pinning of a ferroelectric domain wall by a point defect", "material": "AlN", "phase": "wurtzite (P6₃mc), whose non-polar parent has flat hexagonal layers. That phase is assumed, and needn't be the stable one, nor switch in practice", "condition": "on its own relaxed lattice", "wall": "180° wall on (10-10), the zigzag inversion boundary IDB*", "defect": "Ge in place of Al, with a charge of +1", "site": "at (0.333, 0.667, 0) of the non-polar parent's cell", "method": "Plane-wave PAW DFT at 0 K, with no applied field and no zero-point energy, in our DFT code, whose builds are named with the runs below. The main method is r²SCAN+rVV10, on whose forces the structures were relaxed. The periodic cell has 432 sites and two walls, and is 24 Å long. Its vectors are held at the clean cell's, midway through a step. The defect repeats every 12.4 Å along the wall, one to 185 Å², and every energy is for that area. A uniform background balances its charge, with no correction. Its images make a charged sheet, whose field can attract a wall that is more polarisable than a domain. One wall was put at 4 places, 2.7 Å apart. At each, the defect began on its own site, wherever the switching had carried that, and its diffusion wasn't searched. Deep in a domain the defect lies 7.2 Å or more from either wall. Each time DFT relaxed it, the learned potential PET-MAD then relaxed 11 shaken copies, and DFT tried the lowest other forms that it found, and those from the wall's other places, if any. A wall's stated distance leaves out any slide or lean of under a fifth of a step. At its lowest place, the host's moves and any empty site count from a clean cell whose wall lies only about there, which can shift them by 0.1 Å or more. A climbing elastic band joins each place to the next. It began on the clean wall's path, and on another too where PET-MAD found a lower one from other orders of the moving rows. The wall was held flat, so that all the rows of atoms in one plane reverse together, and PET-MAD proposed the band's steps. A wall that moves row by row meets lower barriers. The values in r²SCAN, PBEsol, LDA and HSE06 are single points on the main method's structures, stretched to each one's own lattice, which tend to agree better than separate relaxations would. Our DFT code's energies are on a shifted 2×2×1 k-mesh, at a cutoff of 540 eV (510 in HSE06). Its search for lower electronic states was on for each of those points, which were closed shells, without spin.", "numerical_checks": "For 55 cases in AlN, GaN and ZnO, a cell of 1.5 or 2 times the area, with longer columns, changed 54 bindings by 0.012 eV on average (7% of their mean size, and 0.15 eV at most, though some under 0.04 eV rose by half or more), and one by 0.22 eV, or 46% (GaN's N vacancy with a charge of +3, which took another form in the wider cell). But the barrier through the defect, less the clean wall's, fell in 46 of the 47 that have one, on average by about 100% of its mean size, and in nine enough to change its sign. For three defects in PbTiO₃, at 2.25 times the area, those two changes were 27% and 87%. For six at HfO₂'s Pbca wall, at twice the area, they were 7% and 104%, and for a charged vacancy the second changed sign. At another of HfO₂'s (010) walls three bindings fell by 8 to 38%, most for a charged vacancy that had held the wall partway through a step. So barriers, and such bindings, hold only for the cell that is named. Other walls of fluorites, and the niobates, hadn't been compared so. In 16 cases VASP's bindings on the same structures differed by 4% on average. Three times as many shaken copies changed none of 15 defects in AlN, HfO₂ and PbTiO₃ by over 1 meV, but shakes can miss a lower form altogether. Only fluorites can have had such starts, and the method says if they did. ", "series": ["The 180° wall on (10-10), the zigzag inversion boundary IDB*, in AlN, on its own relaxed lattice, with a defect at (0.333, 0.667, 0) of the non-polar parent's cell, in a supercell of 432 sites, changing the defect", "The 180° wall on (10-10), the zigzag inversion boundary IDB*, in AlN, with Ge in place of Al, with a charge of +1, at (0.333, 0.667, 0) of the non-polar parent's cell, changing the cell's width"], "lab_check": "No measured barrier or binding energy was found, nor any directly measured wall energy, so those are unchecked. The main method met five of six marks on walls' structure and gap, which were set beforehand. At GaN's (10-10) wall one domain's Ga layers lie 7.5 pm along c from the other's N layers, against a measured 8 ± 1 (7% less), and the wall expands by 4.7 pm, against 0 ± 4, which is the miss (1.7% of the planes' spacing; Labat et al., doi:10.1021/acsnano.5b03857). That plane is lower than (11-20), as is seen. The gap there is unchanged within 0.4%, where luminescence suggests a fall of 0.55% (arXiv:1607.04036). That met its mark only barely, so small changes of a gap shouldn't be trusted. In GaN with 31% Sc, the steps between facing columns are 2% larger for the metals, and 15% smaller for N, than those imaged in a film that its authors modelled at that share (arXiv:2312.08645).", "frame": "The wall lies in the xy plane, with the domain A above it and B below, and a step moves it upwards, so that B grows. From the non-polar parent, A's cations are shifted against its anions towards +x, and B's towards −x, and at a 90° wall both towards +z as well. A row is a line of atoms along x.", "meanings": "The binding energy is how far the lowest of the wall's places lies below the defect deep in the domain that it prefers. It's about zero or negative for a defect that repels the wall. The highest climb is the largest rise from any place to a later one as the wall passes, where steps beyond those calculated are taken to have the clean barrier.", "binding_energy_eV": {"r²SCAN+rVV10": 0.017, "r²SCAN": 0.017, "PBEsol": 0.017, "LDA": 0.017, "HSE06": 0.02}, "energy_deep_in_B_less_that_deep_in_A_eV": {"r²SCAN+rVV10": 0.0, "r²SCAN": 0.0, "PBEsol": 0.0, "LDA": 0.0, "HSE06": 0.0}, "clean_wall's_barrier_eV": {"r²SCAN+rVV10": 6.034, "r²SCAN": 6.017, "PBEsol": 5.594, "LDA": 5.791, "HSE06": 5.947}, "barrier_of_the_step_through_the_defect_upwards_and_downwards_eV": {"r²SCAN+rVV10": [6.05, 6.181], "r²SCAN": [6.033, 6.163], "PBEsol": [5.607, 5.73], "LDA": [5.8, 5.932], "HSE06": [5.967, 6.101]}, "highest_climb_to_pass_the_defect_upwards_and_downwards_eV": {"r²SCAN+rVV10": [6.168, 6.185], "r²SCAN": [6.15, 6.167], "PBEsol": [5.713, 5.73], "LDA": [5.915, 5.932], "HSE06": [6.081, 6.101]}, "agreement": "Every method puts the defect's binding energy to the wall within 0.02 of zero. The methods agree on the sign of the barrier of the step through the defect, as the mean of its two directions, less the clean wall's, and span 15% of the largest value. The methods agree on the sign of the highest climb to pass the defect, in the harder direction, less the clean wall's barrier, and span 12% of the largest value.", "as_the_wall_passes": {"states": ["defect deep in A", "wall 3.6 Å below the defect", "top of band 1", "wall 0.9 Å below the defect", "top of band 2", "wall 1.8 Å above the defect", "top of band 3", "wall 4.5 Å above the defect", "defect deep in B"], "energies_eV": {"r²SCAN+rVV10": [0.0, 0.038, 6.003, 0.119, 6.168, -0.013, 6.059, -0.017, 0.0], "r²SCAN": [0.0, 0.038, 5.985, 0.117, 6.15, -0.013, 6.042, -0.017, 0.0], "PBEsol": [0.0, 0.034, 5.559, 0.106, 5.713, -0.017, 5.613, -0.015, 0.0], "LDA": [0.0, 0.035, 5.753, 0.115, 5.915, -0.017, 5.809, -0.015, 0.0], "HSE06": [0.0, 0.036, 5.908, 0.114, 6.081, -0.02, 5.965, -0.016, 0.0]}}, "in_r²SCAN+rVV10": {"clean_wall_energy_mJ_per_m2": 257, "single_domain": {"lattice_Å": {"a": 3.104, "c": 4.973}, "change_of_polarisation_as_the_wall_passes_by_Berry_phases_µC_per_cm2": 269.7}, "deep_in_A": {"Ge in place of Al": {"distances_to_the_nearest_counter_ions_Å": [1.87, 1.87, 1.87, 1.88, 3.08], "Bader_charge": 2.08}, "furthest_move_of_a_host_atom": "Al, by 0.04 Å"}, "deep_in_B": {"Ge in place of Al": {"distances_to_the_nearest_counter_ions_Å": [1.87, 1.87, 1.87, 1.88, 3.08], "Bader_charge": 2.08}, "furthest_move_of_a_host_atom": "Al, by 0.04 Å"}, "at_the_lowest_of_the_wall's_places": {"Ge in place of Al": {"distances_to_the_nearest_counter_ions_Å": [1.87, 1.87, 1.87, 1.88, 3.08], "Bader_charge": 2.08}, "furthest_move_of_a_host_atom": "Al, by 0.04 Å"}}, "from_the_last_filled_level_to_the_first_empty_one_on_the_k-mesh_deep_in_A_deep_in_B_and_at_the_lowest_place_eV": {"about": "The charged sheet bends the bands across this cell, which can narrow these by 1 eV or more, and in a squat cell its images can widen them. So they're neither the crystal's gap nor a lone defect's level.", "r²SCAN+rVV10": [4.97, 4.97, 4.95], "HSE06": [5.76, 5.76, 5.74], "with_the_walls_and_no_defect": {"r²SCAN+rVV10": 5.18, "HSE06": 5.93}}, "structure_in_r²SCAN+rVV10": {"about": "The atoms within 3.9 Å of the defect at the lowest of the wall's places, in Å from it.", "atoms": ["Ge 0.000 0.000 0.000", "N 0.593 -1.535 0.884", "N 0.593 1.535 0.884", "N 0.592 0.000 -1.773", "N -1.880 0.000 -0.002", "N 3.078 0.000 -0.003", "Al -2.503 -1.575 0.902", "Al -2.503 1.575 0.902", "Al -2.501 0.000 -1.823", "Al 2.525 -1.554 0.891", "Al 2.526 1.554 0.891", "Al 2.527 0.000 -1.798", "Al -0.002 3.126 -0.014", "Al -0.003 -3.126 -0.014", "Al -0.004 1.575 -2.704", "Al -0.005 -1.575 -2.704", "Al -0.006 1.551 2.723", "Al -0.006 -1.551 2.723", "N 0.587 0.000 3.554", "N -1.885 -1.550 2.678", "N -1.885 1.550 2.678", "N 0.592 3.102 -1.792", "N 0.592 -3.102 -1.792", "N -1.892 -3.100 -0.003", "N -1.892 3.100 -0.003", "N -1.893 -1.550 -2.686", "N -1.893 1.550 -2.686"]}, "run_times": ["r²SCAN+rVV10 relaxation of the unit cell in our DFT code, with starts or steps proposed by the learned potential PET-MAD, and its Berry phases (4 atoms): 26 s on 8 vCPUs (AMD EPYC).", "r²SCAN+rVV10 relaxations and elastic bands of a clean wall in our DFT code, with starts or steps proposed by the learned potential PET-MAD (36 atoms): 259 s on 8 vCPUs (AMD EPYC).", "r²SCAN+rVV10 single points in our DFT code, with a search for lower electronic states (36 atoms): 39 s on 8 vCPUs (AMD EPYC).", "r²SCAN+rVV10 relaxations and elastic bands of the clean wall in the defect's cell, in our DFT code, with starts or steps proposed by the learned potential PET-MAD (432 atoms): 4,038 s on 32 vCPUs (AMD EPYC).", "r²SCAN+rVV10 relaxations of the defect with the wall at one place, in our DFT code, with starts or steps proposed by the learned potential PET-MAD, 6 runs (432 atoms): 271 to 872 s each on 16 vCPUs (AMD EPYC, Intel Xeon).", "r²SCAN+rVV10 relaxations in our DFT code, where the defect's forms at the wall's places differed, from each other's: 6 s on 16 vCPUs (AMD EPYC).", "r²SCAN+rVV10 elastic bands of one step of the wall, in our DFT code, with starts or steps proposed by the learned potential PET-MAD, 3 runs (432 atoms): 5,590 to 13,059 s each on 16 vCPUs (AMD EPYC, Intel Xeon).", "r²SCAN+rVV10 single points in our DFT code, with a search for lower electronic states, 2 runs (432 atoms): 626 to 1,289 s each on 16 vCPUs (AMD EPYC).", "r²SCAN relaxation of the unit cell in our DFT code, with starts or steps proposed by the learned potential PET-MAD, and its Berry phases (4 atoms): 22 s on 8 vCPUs (AMD EPYC).", "r²SCAN single points in our DFT code, with a search for lower electronic states, 2 runs (432 atoms): 438 to 2,190 s each on 16 vCPUs (AMD EPYC, AMD EPYC 9755).", "PBEsol relaxation of the unit cell in our DFT code, with starts or steps proposed by the learned potential PET-MAD, and its Berry phases (4 atoms): 20 s on 8 vCPUs (AMD EPYC).", "PBEsol single points in our DFT code, with a search for lower electronic states, 2 runs (432 atoms): 320 to 1,105 s each on 16 vCPUs (AMD EPYC, Intel Xeon).", "LDA relaxation of the unit cell in our DFT code, with starts or steps proposed by the learned potential PET-MAD, and its Berry phases (4 atoms): 17 s on 8 vCPUs (AMD EPYC).", "LDA single points in our DFT code, with a search for lower electronic states, 2 runs (432 atoms): 318 to 887 s each on 16 vCPUs (AMD EPYC, Intel Xeon).", "HSE06 relaxation of the unit cell in our DFT code, with starts or steps proposed by the learned potential PET-MAD (4 atoms): 19 s on 8 vCPUs (AMD EPYC).", "HSE06 single points in our DFT code, with a search for lower electronic states (432 atoms): 184 s on one H200.", "HSE06 single points in our DFT code, with a search for lower electronic states (432 atoms): 335 s on one H100."]}